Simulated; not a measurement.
{"formula": "Sn0.242Ti0.758Se2", "space_group": "P-3m1", "property": "random alloy", "of": {"alloy": "Sn1-xTixSe2", "x": 0.758}, "method": {"name": "r²SCAN+rVV10 on a special quasirandom cell of 99 atoms, at 0 K and without the entropy of mixing; the gap is HSE06's without spin–orbit coupling, self-consistent on one k-point, plus what a dense mesh adds in the end members, and with degenerate band edges averaged", "program": "The DFT code, and icet 4.0 for the arrangement", "known_error": "In our tests on 27 semiconductors to which it gave under 1 eV, HSE06 missed the measured gap by 0.2 eV on average."}, "notes": ["The distances are means over each shared site's 6 nearest atoms.", "The formation energy is relative to ω-Ti (lower in r²SCAN+rVV10 than its usual form), grey Sn and trigonal Se.", "Coordinates of k are in the reciprocal axes of the conventional cell."], "caution": "Some of these results are doubtful; see the notes after them.", "structure": {"cell": {"a": 3.634, "c": 6.124}, "sites": [[{"Sn": 0.242, "Ti": 0.758}, "1a", 0, 0, 0], ["Se", "2d", "1/3", "2/3", 0.2492]], "relaxed_in": "r²SCAN+rVV10", "starting_structure": "one between the relaxed SnSe2 and TiSe2, both begun in the structure of SnSe2, which is a measured one from the Crystallography Open Database"}, "values": {"band_gap_eV": 0.5, "band_gap_with_spin_orbit_eV": null, "gap_type": null, "bowing_at_this_x_eV": null, "end_members_gaps_in_this_structure_eV": {"SnSe2": 1.3}, "mixing_energy_meV_per_atom": 37.9, "interaction_parameter_eV_per_shared_site": 0.62, "formation_energy_eV_per_atom": -1.058, "density_g_per_cm3": 5.29, "volume_Å3_per_atom": 23.35, "volume_above_vegards_law_percent": 1.3, "mean_nearest_neighbour_distances_Å": {"Sn–Se": 2.69, "Ti–Se": 2.57}}, "ground_state": {"method": "r²SCAN+rVV10", "program": "dft", "energy_above_hull_meV_per_atom": 38}, "notes_on_the_results": {"notes": ["The conduction bottom has only 11% of its weight near k = (0, 0.47, 0.35), unlike an end member's, so the gap counts as neither direct nor indirect. It may be narrower in a larger cell.", "The gap with spin–orbit coupling has no value, since the coupling may have inverted r²SCAN+rVV10's bands, whose gap is 0.12 eV without it. Taken as it stands, the coupling's change of −0.10 eV would give 0.40 eV.", "The bowing has no value, since TiSe2 has no gap in this structure.", "By a learned potential, TiSe2 would distort in this structure and gain 1 meV per atom. Its energy and volume leave that out, while the alloy's cell was free to distort, so the mixing energy may be too low, and the departure from Vegard's law may be the distortion's.", "The structure is the supercell's average, in SnSe2's symmetry, and the atoms lie up to 0.28 Å from its sites. A learned potential took the relaxation's first steps, and DFT finished it."]}, "run_times": {"this_property": ["r²SCAN+rVV10 single point, 2 runs (3 atoms): 3 s (196 k-points) and 4 s (144 k-points, spin-polarised) on 4 vCPUs.", "r²SCAN+rVV10 relaxation, 2 runs (3 atoms): 6 s (144 k-points, 6 steps) and 9 s (576 k-points, 4 steps) on 4 vCPUs.", "r²SCAN+rVV10 single point with band energies, 3 runs (3 atoms, 320 k-points): from 4 s (bands at 36 k-points) to 5 s (bands at 62 k-points) on 4 vCPUs, summing to 14 s.", "r²SCAN+rVV10+SOC single point with band energies (3 atoms, 196 k-points, bands at 13 k-points): 6 s on 4 vCPUs (Intel Xeon 6975P-C).", "The learned potential PET-MAD, first guess at the structure, which DFT may not use (3 atoms): 11 s on 4 vCPUs (AMD EPYC).", "r²SCAN+rVV10 single point, 7 runs (3 atoms): from 6 s (144 k-points, spin-polarised) to 11 s (576 k-points, spin-polarised, light settings) on 4 vCPUs, summing to 56 s.", "r²SCAN+rVV10 relaxation, 3 runs (3 atoms): from 9 s (288 k-points, 5 steps) to 14 s (648 k-points, 6 steps) on 4 vCPUs (Intel Xeon), summing to 34 s.", "r²SCAN+rVV10 relaxation, 2 runs: 12 s (3 atoms, 3,600 k-points, 6 steps) and 7.3 min (99 atoms, 2×2×2 k-mesh, 8 steps) on 16 vCPUs (Intel Xeon).", "r²SCAN+rVV10 single point with band energies, 3 runs (3 atoms): from 6 s (33 k-points, bands at 6 k-points) to 14 s (847 k-points, bands at 348 k-points) on 4 vCPUs (Intel Xeon), summing to 28 s.", "r²SCAN+rVV10 single point with band energies, 2 runs: 13 s (3 atoms, 847 k-points, bands at 1,356 k-points) and 2.1 min (99 atoms, 1 k-point, bands at 14 k-points) on 16 vCPUs.", "The learned potential PET-MAD, relaxations of the shaken end members, with the choice of their supercell (99 atoms): 2.2 min on 4 vCPUs (AMD EPYC).", "HSE06 single point with band energies (3 atoms, 240 k-points, bands at 6 k-points): 14 s on 16 vCPUs (AMD EPYC).", "HSE06 single point with band energies, 2 runs (3 atoms, bands at 6 k-points): 10 s (288 k-points) and 17 s (33 k-points) on 16 vCPUs (Intel Xeon).", "icet and the learned potential PET-MAD, search for a special quasirandom structure, and its relaxation to start DFT from (99 atoms): 71 s on 4 vCPUs (AMD EPYC).", "r²SCAN+rVV10+SOC single point with band energies (3 atoms, 33 k-points, bands at 6 k-points): 10 s on 4 vCPUs (Intel Xeon).", "r²SCAN+rVV10+SOC single point with band energies (99 atoms, 1 k-point, bands at 2 k-points): 4.2 min on 16 vCPUs (Intel Xeon).", "HSE06 single point with unfolded bands (99 atoms, 1 k-point, bands at 6 k-points): 90 min on 32 vCPUs (Intel Xeon).", "Together these used 52 vCPU-hours.", "Of these, the runs added for a random alloy's supercell (methods run: r²SCAN+rVV10, a learned potential, HSE06, r²SCAN+rVV10+SOC) used 52 vCPU-hours.", "A calculation may also rest on runs that weren't added for it.", "Its runs, timed or not, include those on its pure end members."]}}